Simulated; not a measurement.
{"formula": "Ti3Au2In3", "space_group": "P-62m", "property": "optical response and colour of a metal", "method": {"name": "r²SCAN", "program": "dft", "known_error": "In our tests on 21 metals, its reflectance near 633 nm missed the measured one by 4 percentage points in the median, but by 19 to 28 in copper, TiN and AuAl₂, and in an earlier test by 38 in VN."}, "notes": ["The spectrum is that of independent particles, without local fields or spin–orbit coupling. The free electrons' damping isn't calculated, but taken as 0.1 eV. The transitions between bands are smeared by 0.1 eV, and their lifetimes, which would smooth peaks and dips, are left out.", "A reflectance is a flat surface's at normal incidence, and the colour is that of its mirror reflection in daylight. They and ε are means over polarisations. The film is free-standing and has that mean ε, and the sunlight is AM1.5G. The sphere is far smaller than the wavelength, and a value for a range is a mean over photon energy. The dip is the lowest clear local minimum from 390 to 750 nm, and its place is only rough.", "r²SCAN puts the filled d bands of Au too high, so any transitions from them begin too low, in a true metal by some tenths of an eV. These are the figures of the magnetic order that is given, and can change much with that order. The plasma energy and colour can be far off if the moments are false.", "The lowest plasmon is taken as the first energy at which ε₁ rises through zero with an ε₂ under 2, or under 5 if that zero is sharp. The strongest peak of energy loss can lie far higher. Over 8 eV ε₁ often grazes zero, so the plasmon can be many eV wide, and another zero could have counted. Its energy hasn't been tested against measurement.", "The remaining notes are on the crystal's structure and ground state.", "r²SCAN can give a metal moments that are too large, or that the real one lacks, and can choose the wrong order."], "caution": "The crystal's structure or ground state is in some doubt; see the notes after the results.", "structure": {"cell": {"a": 7.524, "c": 3.095}, "sites": [["Ti", "3f", 0.3934, 0, 0], ["Au", "2d", "1/3", "2/3", 0.5], ["In", "3g", 0.761, 0, 0.5]], "relaxed_in": "r²SCAN", "starting_structure": "a calculated one from the Alexandria database"}, "values": {"unscreened_plasma_energy_of_free_electrons_eV": 2.7, "polarisation_of_plasmon_and_onset": "none, as they are those of the mean ε", "lowest_plasmon_eV": 12.7, "interband_onset_eV": null, "reflectance_percent": {"450 nm": 49, "550 nm": 53, "633 nm": 54, "650 nm": 54}, "permittivity_at_633_nm": {"ε1": 1.3, "ε2": 21}, "dip_in_reflectance": {"wavelength_nm": 400, "reflectance_percent": 43}, "interband_ε2": {"0.5 eV": 55, "0.75 eV": 49, "1 eV": 41, "1.25 eV": 34, "1.5 eV": 29, "2 eV": 21, "3 eV": 12, "5 eV": 11}, "colour_CIELAB": {"L*": 78, "a*": -1, "b*": 4, "C*": 4}, "sunlight_absorbed_by_an_opaque_piece_percent": 44, "daylight_through_a_10_nm_film_percent": 23, "width_of_hyperbolic_range_eV": null, "absorption_of_a_small_sphere_in_water_um2_per_um3": {"400 to 700 nm": 15, "700 to 1350 nm": 4.6}, "mean_interband_ε2_from_800_to_2500_nm": 41}, "ground_state": {"method": "r²SCAN", "program": "dft", "energy_above_hull_meV_per_atom": 20, "magnetic_order": "ferrimagnetic", "kind_of_order_is_decided_in_this_method": false}, "notes_on_the_results": {"notes": ["The mean ε₁ first rises through zero at 0.31 eV, but with an ε₂ of 83 that is too damped to count as a plasmon. The lowest zero that is sharp, or has little loss, is the plasmon at 12.70 eV.", "The mean ε₂ of the transitions between bands is already over 1 at 0.3 eV, the lowest energy that is looked at, so no onset is given. A clear window, in which it stays under 1 just above the plasmon, is looked for only where the plasmon lies under 5 eV.", "At 633 nm, depending on the polarisation, it reflects 55% across c and 51% along c, a contrast of 4 points.", "The absorption of a small sphere of it in water has no strong, clear peak between 0.5 and 5 eV, but rises to 51 μm² per μm³ by 5 eV. The sphere's plasmon needs ε₁ near −3.5 and a small ε₂.", "From 0.86 eV to 1.83 eV, ε₁ is negative for one polarisation and positive for another, and that is the widest of several such stretches. But to count as hyperbolic it has to be larger in size than ε₂ in both, and no such range is 0.05 eV wide. Within that stretch it comes nearest at 1.45 eV, where ε is 3.3 + 32i across c and −3.4 + 27i along c.", "The order of its spins splits polarisations that the structure makes alike, so its contrast between polarisations and any hyperbolic range may owe something to that order, and aren't given as values.", "The remaining notes are on the crystal's structure and ground state.", "The magnetic order is undecided, since the lowest states are too close to rank with confidence.", "A non-collinear magnetic order, of which none was calculated, is likely to be lower."]}, "run_times": {"this_property": ["r²SCAN single point with independent-particle optics (8 atoms, 768 k-points, 119 bands, k·p interpolation between the k-points, spin-polarised): 1.9 min on 16 vCPUs (AMD EPYC)."]}}